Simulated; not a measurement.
{"step": "CH2NH2* → CH2NH* + H*", "face": "CoAl(110)", "about": "Part of a network of reactions for the thermal atomic layer deposition of CoAl on itself. The slab was cut from the crystal at rev-vdW-DF2's lattice (a = 2.839 Å), and is 6.2 Å thick, with its lowest 50% of atoms held and Al and Co outermost. It's the face that NiAl and RhAl have lowest in rev-vdW-DF2, and its surface energy is 5% above that of CoAl's own lowest, (210), at the middle of the film's range of chemical potentials. In rev-vdW-DF2's tests of this slab with Cl, CO and an adatom, a finer k-mesh than the energies' moved an energy of adsorption by up to 0.02 eV (0.8%), a wider cell (where the site was the same) by 0.006 eV (0.3%), and more held layers by 0.04 eV (1.9%), where the percentages are of those energies' mean size. The clean slab has no moment in rev-vdW-DF2, but r²SCAN+rVV10 has a magnetic state that is 41 meV an atom lower, which isn't used.", "method": "Plane-wave PAW DFT in our DFT code. rev-vdW-DF2 made the structures and vibrations, from starts that learned potentials proposed, and r²SCAN+rVV10, optB88-vdW and RPBE are single points on those structures. optB88-vdW is close kin to rev-vdW-DF2, so their agreement shows little, and RPBE has no dispersion, so it binds large fragments too weakly. A star marks what is adsorbed. Each fragment is alone in its cell on a clean face, where a film that grows is crowded and rough. Energies are electronic, with no zero-point energy unless they say so. The slab is Al32Co32, with its lowest 32 atoms held, in a cell of 0.91 nm² by 22.5 Å, with a dipole correction. Its k-mesh is 2×2 shifted for structures and 3×3 shifted for energies, which are extrapolated from a Gaussian smearing of 0.2 eV. Each energy had a search for lower electronic states. rev-vdW-DF2's also tested for a magnet, and the other methods have spin only where it found one. Wavenumbers are with the slab held still, so by the reduced mass the stretch of a bond to one of its atoms is too low, by up to about half where that atom is much the lighter. Reactants and products are each at their lowest found, and apart, from runs that aren't among those timed here. Atoms count as bonded within 1.22 times the sum of their covalent radii plus 0.1 Å, and hollows of different stacking aren't told apart.", "search": "The learned potential PET-MAD began 18 scans and 40 guesses with the bonds half made, and refined the lowest, which it also tried at 24 other places. Another learned potential climbed from 32 copies of the lowest tops. DFT tried 2 of the lowest paths, and a lower one may exist. Moves between sites and conformers are taken to be faster than the step. One calculator jumped between all these structures, which is the likely cause of any warning on its trajectory's energy.", "known_errors": ["Against 15 barriers of small molecules on Ru, Rh, Ir and NiAl, derived from measurements (three are those of functionals that match molecular beams, one of them RPBE), the mean absolute error was 0.41 eV (46% of the mean size) in rev-vdW-DF2, 0.50 (55%) in r²SCAN+rVV10, 0.35 (39%) in optB88-vdW and 0.16 (18%) in RPBE. On average rev-vdW-DF2 put the 7 from the gas 0.56 eV (77%) too low, the 5 splittings on the surface 0.29 eV (31%) too low and the 3 recombinations 0.28 eV (22%) too high. In rev-vdW-DF2, 29 differences between them of over 0.2 eV (0.87 on average) were 58% off, and 86% had the right sign. So rev-vdW-DF2 missed our pass mark (0.2 eV and 25%, with differences under 50% off and 85% right in sign). RPBE met it. Trends between faces are barely tested. No measured case had a halogen, a precursor or a large ligand, or was on Mo or a silicide.", "A random 162 steps were searched again on PET-MAD alone, about three times as hard and from another seed. In rev-vdW-DF2 its top was over 0.1 eV lower (about 14% of a typical barrier) in 24, and that much higher in 11. Only 10 of the lower ones were converged saddles that lead to the products, and those were at most 0.5 eV lower.", "As a test of the program alone, VASP made r²SCAN+rVV10 single points on the same structures for 1099 steps of smaller fragments without spin. Its barriers differed from our DFT code's by a mean 0.004 eV (0.6% of their mean size), and by at most 0.03."], "outcome": "The top is a saddle that was converged on DFT's forces, with a negative curvature along its mode. DFT relaxations from its two sides gave the structures before and after it. Those could stop at 0.05 eV/Å, so either may be a shelf and no true minimum.", "top_above_the_reactants_eV": {"rev-vdW-DF2": 0.8, "r²SCAN+rVV10": 0.8, "optB88-vdW": 0.8, "RPBE": 0.9, "range": "0.10 eV, 12% of their mean size (0.00 eV without RPBE)"}, "reaction_energy_eV": {"rev-vdW-DF2": -0.8, "r²SCAN+rVV10": -0.98, "optB88-vdW": -0.74, "RPBE": -0.62, "range": "0.36 eV, 46% of their mean size (0.24 eV without RPBE)", "signs": "agree"}, "rates": {"about": "By transition-state theory, at kT/h over the highest in free energy of the top and the two sides, with no tunnelling, diffusion or count of equivalent paths. Where two fragments meet, a constant is per site, and is to be multiplied by both coverages. The adsorbate's atoms vibrate harmonically on a rigid slab, with imaginary modes and those under 50 cm⁻¹ raised to that, which understates the entropy of what is loosely bound.", "°C": [200, 300, 400], "forward": {"rev-vdW-DF2_zero_point_change_to_the_top_eV": -0.13, "rev-vdW-DF2_prefactor_over_the_top_at_300_°C_per_s": "8.0e+12", "log10_rate_constant_per_s": {"rev-vdW-DF2": [5.7, 7.0, 7.9], "r²SCAN+rVV10": [5.7, 7.0, 7.9], "optB88-vdW": [5.7, 7.0, 8.0], "RPBE": [4.6, 6.1, 7.2], "range": [1.1, 0.9, 0.8], "range_without_RPBE": [0.0, 0.0, 0.1]}}, "backward": {"rev-vdW-DF2_zero_point_change_to_the_top_eV": 0.04, "rev-vdW-DF2_prefactor_over_the_top_at_300_°C_per_s": "1.2e+13", "log10_rate_constant_per_s": {"rev-vdW-DF2": [-4.5, -1.4, 0.8], "r²SCAN+rVV10": [-6.5, -3.0, -0.6], "optB88-vdW": [-3.7, -0.8, 1.3], "RPBE": [-3.6, -0.7, 1.4], "range": [2.9, 2.3, 2.0], "range_without_RPBE": [2.8, 2.2, 1.9]}}}, "in_rev-vdW-DF2": {"apart": {"CH2NH2*": "C to 1 Al and 2 Co; H to 1 Co; N to 1 Al", "CH2NH*": "C to 1 Al and 2 Co; H to 1 Co; N to 1 Al and 1 Co", "H*": "H to 2 Co"}, "along_the_path": {"before": {"eV_against_the_top_on_the_structures_mesh": -0.65, "parting_N4–H6_Å": 1.03, "bonded": "C to 1 Co; N to 1 Al"}, "top": {"eV_against_the_top_on_the_structures_mesh": 0.0, "parting_N4–H6_Å": 1.39, "bonded": "C to 1 Co; N to 1 Al and 1 Co; H to 1 Co"}, "after": {"eV_against_the_top_on_the_structures_mesh": -1.15, "parting_N4–H6_Å": 2.77, "bonded": "C to 1 Co; N to 1 Al and 1 Co; H to 1 Al and 2 Co"}}, "at_the_top": {"bonds_to_the_slab_Å": {"C1–Co(s)": [2.01], "N4–Al(s)": [2.0], "N4–Co(s)": [2.08], "H6–Co(s)": [1.54]}, "own_bonds_Å": {"C1–H2": 1.1, "C1–H3": 1.1, "C1–N4": 1.49, "N4–H5": 1.03}, "bader_charge_e": -0.7, "bader_charges_e": {"C1": 0.07, "H2": -0.01, "H3": -0.01, "N4": -1.21, "H5": 0.36, "H6": 0.09}, "work_function_eV": {"clean": 5.0, "with_it": 4.38}, "d_band_centre_of_the_bonded_atoms_when_clean_eV": -0.72, "largest_move_of_a_slab_atom_Å": 0.13, "wavenumbers_cm-1": "1067i 163 213 308 434 497 617 658 901 936 1071 1127 1216 1417 1823 2900 2952 3279", "structure_Å": "C1 0.00 0.00 1.77; H2 -0.94 -0.06 2.33; H3 0.78 -0.51 2.36; N4 0.35 1.43 1.54; H5 0.35 2.04 2.37; H6 1.73 1.35 1.40; Co(s) 0.02 -0.65 -0.13; Al(s) -0.91 1.81 0.03; Co(s) 1.59 1.65 -0.11"}}, "run_times": ["a search for a fragment's poses with the learned potential PET-MAD (70 atoms): 149 s on 16 vCPUs (AMD EPYC).", "a search for a step's saddles with the learned potential PET-MAD (70 atoms): 1,031 s on 16 vCPUs (AMD EPYC).", "rev-vdW-DF2 search for a saddle and its ends in our DFT code, with the learned potential PET-MAD choosing the steps (70 atoms): 535 s on 16 vCPUs (AMD EPYC).", "rev-vdW-DF2 relaxation of a slab in our DFT code (64 atoms): 17 s on 16 vCPUs (AMD EPYC).", "rev-vdW-DF2 single point on a slab in our DFT code, with a search for lower electronic states, 3 runs (64 to 70 atoms): 11 to 416 s each on 16 vCPUs (AMD EPYC).", "r²SCAN+rVV10 single point on a slab in our DFT code, with a search for lower electronic states, 2 runs (64 to 70 atoms): 62 to 132 s each on 16 vCPUs (AMD EPYC, Intel Xeon).", "optB88-vdW single point on a slab in our DFT code, with a search for lower electronic states, 2 runs (64 to 70 atoms): 23 to 38 s each on 16 vCPUs (AMD EPYC).", "RPBE single point on a slab in our DFT code, with a search for lower electronic states, 2 runs (64 to 70 atoms): 15 to 33 s each on 16 vCPUs (AMD EPYC).", "searches for saddles and their ends with a learned potential, and not DFT (70 atoms): 16 s on one shared H100.", "rev-vdW-DF2 force constants of an adsorbate by finite differences in our DFT code (70 atoms): 374 s on 16 vCPUs (AMD EPYC)."]}